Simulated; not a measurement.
{"formula": "Li3Pb2NpS6", "space_group": "C2/m", "property": "effective masses", "method": {"name": "r²SCAN without spin–orbit coupling or phonons, as the bare bands' conductivity masses, averaged over each edge's carriers at 300 K", "program": "The DFT code and BoltzTraP2 26.3.1", "known_error": "We have no test on magnets or on bands as narrow as its electrons', whose masses depend strongly on the functional, and whose real carriers often hop as small polarons."}, "notes": ["A carrier's mass is the harmonic mean over directions.", "The distance to the next band is the least at one k-point, among the states within 0.1 eV of the edge.", "The moments are held in their order, which a real crystal may have lost at 300 K. Another order, even of nearly the same energy, can halve or double a heavy mass.", "Values are capped at 50 mₑ. A heavier mass is only rough, and the interpolation's noise can make it far too light.", "In reality an actinide's 5f bands are much changed by spin–orbit coupling and by correlation, which are left out, so the figures for any edge that is made of them are only a rough guide.", "The remaining notes are on the crystal's structure and ground state.", "A partly filled 5f shell has several states in r²SCAN, and a calculation can end in one that is up to 0.1 eV per atom above the lowest, with another gap and another ranking of the magnetic orders.", "The ground state's moments on neptunium are the spins alone, without the orbital moments that spin–orbit coupling brings. The real moments on neptunium, and their order, may be quite different, or they may vanish.", "r²SCAN puts the filled 5f levels of neptunium too high and the empty ones too low, so the real gap may be much wider than r²SCAN's.", "With spin–orbit coupling a gap in r²SCAN is usually too narrow, so it needn't be nearer the real one than the gap without.", "r²SCAN can choose the wrong magnetic order, or give one to a crystal that really has none."], "structure": {"cell": {"a": 6.984, "b": 12.537, "c": 6.51, "beta": 109.23}, "sites": [["Li", "2a", 0, 0, 0], ["Li", "4g", 0, 0.3699, 0], ["Pb", "4h", 0, 0.1726, 0.5], ["Np", "2d", 0, 0.5, 0.5], ["S", "4i", 0.2626, 0, 0.7414], ["S", "8j", 0.2267, 0.3537, 0.7568]], "relaxed_in": "r²SCAN", "starting_structure": "a calculated one from the Alexandria database"}, "values": {"electron_mass_mₑ": 18, "electron_masses_by_direction_mₑ": {"along a": 8.1, "along b": 37, "normal to the ab plane": "over 50"}, "electron_density_of_states_mass_mₑ": 14, "effective_density_of_conduction_states_at_300_K_per_cm3": 1.3e+21, "distance_to_the_next_conduction_band_of_its_spin_eV": 0.0, "hole_mass_mₑ": 1.6, "hole_masses_by_direction_mₑ": {"along b": 0.93, "at 11° from the normal to the bc plane": 1.9, "at 11° from c": 4.4}, "hole_density_of_states_mass_mₑ": 1.7, "effective_density_of_valence_states_at_300_K_per_cm3": 5.6e+19, "distance_to_the_next_valence_band_of_its_spin_eV": 0.2}, "ground_state": {"method": "r²SCAN", "program": "dft", "energy_above_hull_meV_per_atom": 50, "magnetic_order": "antiferromagnetic"}, "notes_on_the_results": {"notes": ["Electrons: 8.12 mₑ along a, 37.0 along b and 50 normal to the ab plane, with a harmonic mean of 17.6. Their density-of-states mass, with all bands and valleys, is 14.0 mₑ. At the edge's own wavevector, the next band of its spin lies 0.06 eV higher. Among the states within 0.1 eV of the edge, that vertical distance falls to zero.", "The magnetic cell is twice as large as the crystal's primitive cell. That folds the bands, so the next band can be the same one, brought from another wavevector."]}, "run_times": {"this_property": ["r²SCAN single point with band energies, 7 runs (24 atoms, 75 k-points, spin-polarised): from 74 s (bands at 1 k-point) to 6.6 min (bands at 34 k-points) on 16 vCPUs (Intel Xeon), summing to 26 min.", "BoltzTraP2, band interpolation and Boltzmann transport (24 atoms, 14 bands, 481 irreducible k-points): 7 s on 4 vCPUs (AMD EPYC).", "Together these used 6.8 vCPU-hours."]}}